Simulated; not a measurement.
{"formula": "Cu2MoSe4", "space_group": "I-42m", "property": "infrared spectrum", "method": {"name": "r²SCAN+rVV10, from the harmonic vibrations at Γ and the Born charges, with the response to a field in r²SCAN", "program": "dft", "known_error": "In our tests of r²SCAN on 200 measured infrared and Raman lines of 41 crystals, half of the frequencies were within 1.6% and nine in ten within 7%, soft ones worst, but no intensity was compared with a measurement."}, "notes": ["By symmetry, the optical modes are 2A1 + B1, seen in Raman spectra alone; 3B2 + 5E, seen in both Raman and infrared spectra; and 2A2, seen in neither.", "Only a few kinds of bond are examined in naming a mode's motion, so it may also stretch others.", "The lines are at their harmonic, transverse frequencies. Stability away from Γ wasn't calculated. Intensities are areas, averaged over directions and for a mole of the formula as it's written. A relative one has the largest as 100, and is null where symmetry forbids the line. Brackets give the direction of the field that is absorbed. Only the main shares of the kinetic energy are given.", "The remaining notes are on the crystal's structure and ground state.", "r²SCAN+rVV10 puts Cu's and Ag's filled d levels too high, so such a compound's gap is typically 0.6 to 1.1 eV too narrow, and can close."], "values": {"infrared_active_lines": 8, "strongest_line_cm-1": 337, "its_intensity_km_per_mol": 229, "total_intensity_km_per_mol": 288, "highest_polar_longitudinal_frequency_cm-1": 343, "lines": [{"frequency_cm-1": 78, "symmetry": "E (⊥ c)", "relative_intensity": 0, "raman_active": true, "kinetic_energy": "Se 69%, Cu 30%"}, {"frequency_cm-1": 84, "symmetry": "A2", "relative_intensity": null, "raman_active": false, "kinetic_energy": "Cu 53%, Se 47%"}, {"frequency_cm-1": 95, "symmetry": "B2 (∥ c)", "relative_intensity": 1, "raman_active": true, "kinetic_energy": "Se 70%, Mo 25%"}, {"frequency_cm-1": 139, "symmetry": "A1", "relative_intensity": null, "raman_active": true, "kinetic_energy": "Se 100%"}, {"frequency_cm-1": 160, "symmetry": "E (⊥ c)", "relative_intensity": 6, "raman_active": true, "kinetic_energy": "Se 66%, Cu 22%"}, {"frequency_cm-1": 168, "symmetry": "E (⊥ c)", "relative_intensity": 2, "raman_active": true, "kinetic_energy": "Cu 60%, Se 30%", "motion": "stretches Cu–Se"}, {"frequency_cm-1": 182, "symmetry": "B1", "relative_intensity": null, "raman_active": true, "kinetic_energy": "Se 100%", "motion": "stretches Cu–Se"}, {"frequency_cm-1": 183, "symmetry": "B2 (∥ c)", "relative_intensity": 0, "raman_active": true, "kinetic_energy": "Cu 68%, Se 24%", "motion": "stretches Cu–Se"}, {"frequency_cm-1": 200, "symmetry": "A2", "relative_intensity": null, "raman_active": false, "kinetic_energy": "Se 53%, Cu 47%", "motion": "stretches Cu–Se"}, {"frequency_cm-1": 205, "symmetry": "E (⊥ c)", "relative_intensity": 0, "raman_active": true, "kinetic_energy": "Cu 60%, Se 40%", "motion": "stretches Cu–Se"}, {"frequency_cm-1": 262, "symmetry": "A1", "relative_intensity": null, "raman_active": true, "kinetic_energy": "Se 100%", "motion": "stretches Mo–Se"}, {"frequency_cm-1": 333, "symmetry": "B2 (∥ c)", "relative_intensity": 15, "raman_active": true, "kinetic_energy": "Mo 50%, Se 47%", "motion": "stretches Mo–Se"}, {"frequency_cm-1": 337, "symmetry": "E (⊥ c)", "relative_intensity": 100, "raman_active": true, "kinetic_energy": "Mo 58%, Se 36%", "motion": "stretches Mo–Se"}]}, "structure": {"cell": {"a": 5.502, "c": 10.731}, "sites": [["Cu", "4c", 0, 0.5, 0], ["Mo", "2a", 0, 0, 0], ["Se", "8i", 0.2442, 0.2442, 0.1309]], "relaxed_in": "r²SCAN+rVV10", "starting_structure": "a calculated one, made by putting other elements into a structure from the Materials Project or the Crystallography Open Database and relaxing it with the learned potential PET-OMat"}, "ground_state": {"method": "r²SCAN+rVV10", "program": "dft", "energy_above_hull_meV_per_atom": 37, "magnetic_order": "none"}, "notes_on_the_results": {"notes": ["The Born charges, as means over directions and each element's atoms, are 0.09 for Cu, 1.80 for Mo and −0.50 for Se. A line's dipole needn't follow from the mean Born charges, since their principal values run from −0.33 to 0.39 for Cu, from 1.07 to 2.17 for Mo and from −1.77 to 0.31 for Se."]}, "run_times": {"this_property": ["r²SCAN+rVV10 finite-difference Γ-point phonons with their ground state (7 atoms, 147 k-points): 94 s on 16 vCPUs (Intel Xeon).", "r²SCAN DFPT permittivity and Born charges with their ground state (7 atoms, 147 k-points, further k-points of its own for the field's response): 13 s on 16 vCPUs (AMD EPYC).", "Together these used 29 vCPU-minutes."]}}